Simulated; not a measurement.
{"material": "amorphous SiO₂/largely crystalline HfO₂ with an oxide layer of 50% La and 50% Lu, at 10.9×10¹⁴ cations/cm²", "family": "thinner and thicker dipole layers between amorphous silica and largely crystalline hafnia", "design": {"dopant": "La", "codopant": "Lu", "share": 50, "cations": 12}, "added_cations_1e14_per_cm2": {"La": 5.44, "Lu": 5.44}, "method": "Learned potentials made this structure. NEP89 quenched the two films, and PET-MAD relaxed them, and then, with every mass set to 25 u, melted the middle of the stack at 5000 K, held it at 3200 K for 4.5 ps, cooled it to 1400 K in 9 ps and then to 100 K, and relaxed it. r²SCAN at 500 eV (PAW, Γ point, dipole correction) then relaxed it for up to 12 steps, towards 0.12 eV/Å. Atoms tagged 0 stayed where the potentials put them, and those tagged 2 moved as one body. The undoped stacks' and crystalline oxides' values were calculated beforehand in the DFT code, with the same PAW files. A threshold shift is the vacuum step of a blank, which is the same stack with a layer of HfO₂, less this stack's. The blank's layer has as many cations as this one. What HSE06 adds to the blank is taken from a blank with eight. No cell was tested for whether bonds still join the silica to the hafnia.", "check_against_measurements": "At this dose the method failed its check. With La, Al and Y, mean shifts from the blank were 0.37 V off, where predicting no shift gives 0.29, though the three came out in the measured order. From the stack with no layer, which wasn't the check's zero, they were 0.20 V off. The measured values were interpolated or scaled from other doses, and the other elements and quantities are unchecked at this one. Measured with La alone, in other stacks: −55 mV for each 10¹⁴/cm² (Suarez-Segovia et al., IEEE Electron Device Letters), and −0.35 V from a cap of unknown dose (Sato et al., VLSI Symposium 2008). No measured shift was compared for Lu.", "limits": "There is no silicon channel, gate metal or fixed charge, and the layer was put at the interface by hand. The potentials have no explicit long-range electrostatics. PET-MAD's energies favour large dipoles more than r²SCAN's do, so it probably exaggerates differences between layers. The slab's free faces can set its gap. The melt's height is fixed by an assumed volume for each oxide, which the added thickness mostly repeats.", "note": "This is one small glass. Its step scatters from glass to glass by 0.6 to 1.2 V, depending on the layer, so only the mean of many is a prediction. A state's shares are as the DFT code divides it among the atoms, and another division would give other shares.", "zero_of_the_shifts": "The blank only adds HfO₂ to HfO₂, which should shift nothing, yet its vacuum step lies 0.41 ± 0.05 V from that of the stack with no layer, for an unknown cause. So the zero of these shifts is unsure by about that much, and those from the blank were mostly more negative than the measured ones.", "threshold_shift_of_all_cells_V": {"mean": -0.626, "standard_error": 0.07, "cells": 127, "mean_from_the_stack_with_no_layer": -0.213}, "r2SCAN": {"vacuum_step_hafnia_less_silica_eV": -1.125, "slab_gap_eV": 3.85, "highest_filled_state_shares": {"O": 0.91, "Si": 0.02, "Hf": 0.01, "La": 0.01, "Lu": 0.05}, "lowest_empty_state_shares": {"O": 0.39, "Si": 0.0, "Hf": 0.61, "La": 0.0, "Lu": 0.0}, "threshold_shift_V": -0.343, "largest_force_left_eV_per_angstrom": 0.115, "dopants": {"La": {"effective_coordination_number": 4.96, "oxygen_bond_angstrom": 2.431, "share_of_its_oxygens_on_Si": 0.64, "share_of_its_oxygens_on_Hf": 0.29}, "Lu": {"effective_coordination_number": 5.97, "oxygen_bond_angstrom": 2.247, "share_of_its_oxygens_on_Si": 0.5, "share_of_its_oxygens_on_Hf": 0.46}}, "Si_O_Si_bridges": 38, "oxygens_on_one_Si": 20, "O_O_bonds": 0}, "structure_from_the_learned_potentials": {"cell_angstrom": [10.5, 10.5, 31.0], "elements": "O O Si O O O O O O O Si O O O Si Si O O Si Si O O Si Si O O Si O Si Si O Si Si Si Si Si O Si Si O Si O Si O O O O O Si O O O O O O Si O O O O O O O Si O O Si O O O O O O Hf Hf Hf O O O Hf O O O O O Hf O O O Hf Hf Hf O O O Hf O O O O O Hf O O O O O O O Hf O O O O Hf O Hf O O Hf Hf O O O Hf O O O O O Hf O Hf Hf Hf Hf O Hf O O O Hf O Hf O La Lu O O O La O O O Lu O O O O O Lu Lu O La O La Lu La O O Lu O La O", "tags": "101000101101001011110110100000111000111111111010111100001000001000010111221122212111221111121222212112122121221211111212211122222221111211122221111111111111111111111111111111", "positions_angstrom": [[8.654, 8.444, 10.423], [10.096, 2.97, 6.408], [10.412, 10.326, 11.509], [10.276, 7.886, 8.531], [8.275, 9.634, 7.888], [0.673, 5.413, 7.649], [0.322, 4.335, 11.22], [6.567, 9.819, 5.743], [1.285, 6.405, 10.079], [0.763, 0.922, 12.265], [7.968, 6.648, 6.757], [6.353, 9.351, 10.958], [10.433, 0.871, 7.952], [6.603, 4.826, 8.749], [7.86, 9.239, 11.613], [10.237, 1.318, 6.398], [4.465, 2.093, 16.456], [8.694, 2.796, 10.98], [8.345, 0.917, 16.53], [1.721, 5.19, 11.07], [8.426, 7.992, 5.901], [3.508, 2.077, 11.532], [7.732, 3.104, 12.272], [3.906, 7.888, 8.307], [4.558, 8.074, 12.342], [9.047, 0.356, 5.773], [1.273, 0.52, 8.783], [5.052, 3.951, 6.927], [8.095, 9.594, 6.275], [8.754, 8.41, 8.839], [6.69, 4.265, 11.593], [5.372, 8.038, 10.966], [3.152, 2.688, 10.06], [2.573, 0.771, 6.243], [4.541, 2.48, 7.378], [5.128, 10.182, 6.408], [3.445, 0.846, 13.722], [4.9, 8.56, 16.831], [0.729, 8.745, 13.987], [7.759, 8.568, 13.044], [6.958, 5.283, 10.322], [8.812, 0.089, 11.565], [3.124, 2.416, 13.134], [2.773, 4.242, 10.221], [2.255, 5.701, 12.459], [2.347, 10.496, 7.679], [6.96, 3.764, 21.444], [4.578, 6.407, 8.158], [9.488, 4.048, 10.36], [8.586, 5.416, 10.413], [6.142, 6.658, 10.656], [8.215, 5.954, 15.104], [7.896, 7.128, 8.326], [5.435, 1.147, 7.09], [3.135, 2.264, 6.582], [9.962, 4.317, 7.37], [7.973, 10.262, 15.462], [4.354, 2.448, 8.984], [2.32, 7.533, 8.068], [6.473, 6.124, 6.4], [8.878, 5.3, 6.647], [1.109, 0.936, 5.563], [4.182, 8.398, 9.845], [0.96, 6.769, 8.543], [9.624, 3.639, 8.817], [4.681, 8.892, 7.293], [5.628, 5.337, 7.55], [1.894, 1.831, 9.492], [3.78, 10.468, 5.484], [0.219, 8.97, 12.393], [4.19, 3.306, 13.956], [0.79, 10.08, 10.067], [5.68, 5.735, 23.506], [6.935, 2.233, 25.087], [3.356, 3.789, 15.934], [5.551, 2.261, 21.416], [8.403, 5.737, 23.692], [5.681, 2.234, 23.505], [5.643, 0.484, 25.462], [3.493, 7.527, 19.919], [5.641, 7.49, 25.461], [1.71, 0.453, 21.412], [2.084, 5.422, 15.389], [4.874, 5.078, 15.993], [0.388, 3.986, 25.453], [9.52, 7.485, 23.98], [6.243, 7.792, 16.274], [9.836, 7.437, 21.724], [4.593, 5.662, 19.836], [2.885, 0.426, 19.718], [8.653, 0.254, 20.037], [6.937, 9.232, 25.087], [9.949, 9.214, 19.765], [3.156, 2.236, 23.701], [5.684, 9.23, 23.503], [9.518, 3.985, 23.979], [0.389, 0.485, 25.454], [1.728, 2.263, 19.681], [8.405, 9.234, 23.693], [4.462, 2.079, 19.663], [7.418, 6.004, 20.283], [4.267, 7.488, 23.991], [4.181, 7.701, 18.028], [8.085, 7.483, 25.51], [2.83, 3.985, 25.513], [4.903, 7.529, 21.66], [5.642, 3.988, 25.462], [9.703, 3.944, 21.843], [8.082, 3.985, 25.505], [1.68, 9.234, 25.087], [9.936, 5.549, 19.741], [0.388, 7.485, 25.454], [2.062, 9.009, 19.74], [9.55, 2.227, 19.804], [5.787, 5.559, 21.374], [4.45, 3.97, 21.838], [8.443, 4.057, 20.103], [0.431, 5.729, 23.497], [4.541, 0.545, 21.946], [1.681, 5.733, 25.086], [6.937, 5.735, 25.086], [1.977, 7.439, 21.707], [6.853, 0.838, 20.776], [7.462, 8.908, 20.381], [9.518, 0.486, 23.981], [3.153, 9.238, 23.701], [2.829, 0.486, 25.516], [3.154, 5.737, 23.7], [0.428, 2.233, 23.499], [8.084, 0.484, 25.508], [4.269, 0.486, 23.992], [7.143, 3.543, 18.658], [8.785, 7.432, 19.75], [0.788, 9.09, 21.366], [5.785, 9.463, 21.352], [4.27, 3.988, 23.99], [4.498, 9.515, 19.907], [0.539, 2.278, 21.344], [2.016, 6.032, 19.614], [0.43, 9.23, 23.499], [8.401, 2.234, 23.693], [1.682, 2.235, 25.085], [2.828, 7.485, 25.514], [0.766, 5.783, 21.365], [6.793, 1.898, 12.724], [3.754, 6.56, 14.154], [0.31, 1.665, 14.286], [8.822, 7.144, 17.832], [9.675, 0.486, 21.817], [10.297, 7.683, 14.751], [0.841, 6.026, 17.49], [2.438, 4.009, 17.759], [8.824, 3.434, 13.466], [3.801, 8.658, 15.61], [3.104, 4.035, 19.813], [1.722, 4.019, 21.485], [5.111, 10.181, 17.127], [1.855, 2.17, 15.758], [7.991, 0.52, 18.099], [2.217, 8.244, 13.604], [8.103, 8.116, 15.082], [5.939, 1.683, 17.989], [10.299, 4.303, 16.708], [2.882, 9.734, 12.047], [7.207, 2.078, 16.242], [6.981, 5.443, 16.892], [2.986, 0.262, 16.024], [10.24, 5.132, 14.3], [1.668, 3.035, 13.364], [9.832, 1.459, 16.33], [0.828, 2.43, 17.613], [2.134, 0.505, 17.899], [5.878, 1.22, 14.549], [0.954, 10.147, 14.777]]}, "structure_after_r2SCAN": {"cell_angstrom": [10.5, 10.5, 31.0], "elements": "O O Si O O O O O O O Si O O O Si Si O O Si Si O O Si Si O O Si O Si Si O Si Si Si Si Si O Si Si O Si O Si O O O O O Si O O O O O O Si O O O O O O O Si O O Si O O O O O O Hf Hf Hf O O O Hf O O O O O Hf O O O Hf Hf Hf O O O Hf O O O O O Hf O O O O O O O Hf O O O O Hf O Hf O O Hf Hf O O O Hf O O O O O Hf O Hf Hf Hf Hf O Hf O O O Hf O Hf O La Lu O O O La O O O Lu O O O O O Lu Lu O La O La Lu La O O Lu O La O", "tags": "101000101101001011110110100000111000111111111010111100001000001000010111221122212111221111121222212112122121221211111212211122222221111211122221111111111111111111111111111111", "positions_angstrom": [[8.638, 8.431, 10.423], [10.096, 2.97, 6.408], [10.366, 10.316, 11.437], [10.276, 7.886, 8.531], [8.275, 9.634, 7.888], [0.673, 5.413, 7.649], [0.274, 4.38, 11.21], [6.567, 9.819, 5.743], [1.262, 6.427, 10.078], [0.738, 0.912, 12.164], [7.968, 6.648, 6.757], [6.351, 9.372, 10.906], [10.433, 0.871, 7.952], [6.603, 4.826, 8.749], [7.845, 9.27, 11.596], [10.237, 1.318, 6.398], [4.254, 2.145, 16.298], [8.652, 2.805, 10.938], [8.163, 1.094, 16.327], [1.695, 5.199, 11.043], [8.426, 7.992, 5.901], [3.481, 2.085, 11.466], [7.695, 3.066, 12.24], [3.906, 7.888, 8.307], [4.544, 8.154, 12.314], [9.047, 0.356, 5.773], [1.273, 0.52, 8.783], [5.052, 3.951, 6.927], [8.095, 9.594, 6.275], [8.754, 8.41, 8.839], [6.676, 4.267, 11.594], [5.369, 8.07, 10.947], [3.123, 2.71, 10.012], [2.573, 0.771, 6.243], [4.541, 2.48, 7.378], [5.128, 10.182, 6.408], [3.291, 0.919, 13.635], [4.809, 8.707, 16.628], [0.657, 8.808, 13.932], [7.732, 8.676, 13.055], [6.93, 5.292, 10.327], [8.779, 0.128, 11.45], [3.015, 2.477, 13.027], [2.729, 4.257, 10.173], [2.241, 5.738, 12.412], [2.347, 10.496, 7.679], [6.726, 3.988, 21.166], [4.578, 6.407, 8.158], [9.449, 4.064, 10.348], [8.557, 5.433, 10.399], [6.11, 6.666, 10.66], [8.14, 6.034, 14.809], [7.896, 7.128, 8.326], [5.435, 1.147, 7.09], [3.135, 2.264, 6.582], [9.962, 4.317, 7.37], [7.816, 10.383, 15.318], [4.354, 2.448, 8.984], [2.32, 7.533, 8.068], [6.473, 6.124, 6.4], [8.878, 5.3, 6.647], [1.109, 0.936, 5.563], [4.174, 8.417, 9.83], [0.96, 6.769, 8.543], [9.624, 3.639, 8.817], [4.681, 8.892, 7.293], [5.628, 5.337, 7.55], [1.866, 1.854, 9.454], [3.78, 10.468, 5.484], [0.091, 8.98, 12.361], [4.056, 3.388, 13.834], [0.798, 10.046, 10.03], [5.429, 5.954, 23.242], [6.684, 2.452, 24.823], [3.196, 3.86, 15.769], [5.332, 2.483, 21.162], [8.152, 5.956, 23.428], [5.429, 2.453, 23.241], [5.392, 0.704, 25.198], [3.286, 7.742, 19.656], [5.39, 7.709, 25.198], [1.446, 0.662, 21.21], [1.956, 5.528, 15.218], [4.735, 5.136, 15.82], [0.137, 4.205, 25.19], [9.268, 7.705, 23.716], [6.098, 7.824, 16.129], [9.579, 7.648, 21.449], [4.375, 5.877, 19.583], [2.679, 0.642, 19.562], [8.429, 0.449, 19.805], [6.686, 9.451, 24.823], [9.732, 9.422, 19.502], [2.904, 2.456, 23.438], [5.432, 9.45, 23.24], [9.266, 4.205, 23.715], [0.138, 0.704, 25.19], [1.535, 2.468, 19.497], [8.153, 9.454, 23.43], [4.25, 2.31, 19.424], [7.195, 6.224, 19.989], [4.016, 7.708, 23.728], [3.914, 7.91, 17.756], [7.833, 7.703, 25.246], [2.578, 4.205, 25.25], [4.68, 7.748, 21.393], [5.39, 4.207, 25.198], [9.447, 4.173, 21.584], [7.831, 4.205, 25.242], [1.428, 9.454, 24.823], [9.697, 5.786, 19.448], [0.136, 7.705, 25.19], [1.86, 9.226, 19.552], [9.355, 2.44, 19.552], [5.571, 5.783, 21.1], [4.218, 4.187, 21.58], [8.23, 4.278, 19.848], [0.18, 5.949, 23.234], [4.285, 0.762, 21.67], [1.43, 5.952, 24.822], [6.685, 5.955, 24.823], [1.726, 7.64, 21.496], [6.602, 1.049, 20.481], [7.248, 9.115, 20.125], [9.267, 0.706, 23.717], [2.901, 9.457, 23.437], [2.577, 0.705, 25.252], [2.902, 5.956, 23.436], [0.176, 2.453, 23.236], [7.833, 0.703, 25.245], [4.018, 0.706, 23.729], [6.972, 3.681, 18.416], [8.561, 7.649, 19.421], [0.549, 9.287, 21.122], [5.563, 9.678, 21.084], [4.018, 4.207, 23.726], [4.297, 9.718, 19.64], [0.298, 2.493, 21.103], [1.792, 6.262, 19.371], [0.178, 9.45, 23.235], [8.15, 2.454, 23.429], [1.43, 2.454, 24.822], [2.576, 7.705, 25.251], [0.519, 6.013, 21.105], [6.756, 1.856, 12.665], [3.719, 6.665, 14.08], [0.131, 1.76, 14.092], [8.674, 7.439, 17.472], [9.413, 0.71, 21.577], [10.302, 7.728, 14.769], [0.678, 6.226, 17.22], [2.239, 4.164, 17.557], [8.836, 3.349, 13.413], [3.802, 8.911, 15.344], [2.885, 4.25, 19.605], [1.465, 4.252, 21.256], [5.099, 10.287, 16.992], [1.655, 2.32, 15.581], [7.812, 0.715, 17.89], [2.131, 8.312, 13.508], [8.084, 8.173, 15.172], [5.736, 1.777, 17.818], [10.089, 4.481, 16.511], [2.837, 9.786, 11.958], [7.003, 2.229, 16.014], [6.906, 5.292, 16.51], [2.781, 0.394, 15.881], [10.231, 5.226, 14.058], [1.547, 3.094, 13.175], [9.65, 1.623, 16.138], [0.611, 2.615, 17.434], [1.938, 0.692, 17.749], [5.727, 1.092, 14.416], [0.822, 10.225, 14.703]]}, "run_times": ["melt and quench of 2 cells with the learned potential PET-MAD, 64 runs (174 atoms): 2,757 to 5,370 s each on 4 vCPUs (AMD EPYC, Intel Xeon).", "r²SCAN relaxation, 128 runs (174 atoms): 119 to 1,285 s each on 16 vCPUs (AMD EPYC, Intel Xeon).", "HSE06 single point, 3 runs (174 atoms): 583 to 1,109 s each on 16 vCPUs (AMD EPYC, Intel Xeon)."]}